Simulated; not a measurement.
{"formula": "NpAm2N4", "space_group": "Pbam", "property": "magnetic ground state among collinear orders", "method": {"name": "r²SCAN", "program": "dft", "known_error": "On compounds of Ce, Yb and the actinides in our tests, it told rightly whether a magnet has a net moment or is an antiferromagnet in 29 of 41, and gave moments to 30 of 43 that have no magnetic order."}, "notes": ["The moments are spins alone, and a site's is that within a sphere whose radius is about 0.4 of its atom's shortest bond.", "A label such as N1 counts that element's sites, in the structure's order.", "The values with spin–orbit coupling rest on a further run, with no atom moved and the spins started along c. All the others leave it out. A small change in an actinide's spin doesn't show that the coupling matters little.", "Nearly all the compounds of Am from which the hull is built are copies of like elements' compounds, so a missing competing phase is likelier than usual.", "r²SCAN can give a metal moments that are too large, or that the real one lacks, and can choose the wrong order."], "caution": "Some of these results are doubtful; see the notes after them.", "values": {"magnetic_order": "antiferromagnetic", "kind_of_order_is_decided_in_this_method": false, "net_moment_μB_per_formula_unit": 0.0, "site_moments_μB": {"Np": [1.06, -1.06], "Am": [5.39, -5.39], "N1": [0.05, -0.05], "N2": [0.12, -0.12]}, "with_spin_orbit": {"sizes_of_spin_moments_μB": {"Np": 0.01, "Am": 5.22}}, "without_it_on_the_same_k_points": {"sizes_of_spin_moments_μB": {"Np": 1.06, "Am": 5.39}}, "list_of_orders": [{"order": "parallel spins", "energy_meV_per_magnetic_atom": 0}, {"order": "the ground state's order (spins opposed in none of the Am–Am pairs at 3.27 Å, none at 3.54 Å, all of the Np–Np pairs at 3.56 Å, all of the Am–Am pairs at 3.56 Å, all at 4.83 Å and none at 5.41 Å)", "energy_meV_per_magnetic_atom": 4.0}, {"order": "spins opposed in none of the Am–Am pairs at 3.27 Å, all at 3.54 Å, none of the Np–Np pairs at 3.56 Å, none of the Am–Am pairs at 3.56 Å, none at 4.83 Å and all at 5.41 Å", "energy_meV_per_magnetic_atom": 11.8}, {"order": "spins opposed in none of the Am–Am pairs at 3.27 Å, all at 3.54 Å, all of the Np–Np pairs at 3.56 Å, all of the Am–Am pairs at 3.56 Å, all at 4.83 Å and all at 5.41 Å", "energy_meV_per_magnetic_atom": 30}]}, "structure": {"cell": {"a": 5.874, "b": 9.866, "c": 3.567}, "sites": [["Np", "2a", 0, 0, 0], ["Am", "4h", 0.0625, 0.3227, 0.5], ["N", "4g", 0.1387, 0.8109, 0], ["N", "4h", 0.23, 0.0418, 0.5]], "relaxed_in": "r²SCAN", "starting_structure": "a guess, made by putting other elements into another crystal's structure, with its cell estimated from like compounds, by learned potentials and a fit to DFT's volumes"}, "ground_state": {"method": "r²SCAN", "program": "dft", "energy_above_hull_meV_per_atom": 0}, "notes_on_the_results": {"notes": ["By their coarse meshes of k-points, the list's energies can be several meV off.", "A partly filled 5f shell has several states in r²SCAN, and a calculation can end in one that is up to 0.1 eV per atom above the lowest, with another gap and another ranking of the magnetic orders. In our tests, r²SCAN's volumes for metals with moments on uranium, plutonium or americium ran from 6% too small to 15% too large. In our tests against measurement, r²SCAN bound trivalent americium too weakly, by about 0.8 eV for each Am atom, and tetravalent by 0.4. So it can make americium divalent where it really isn't.", "The moments on neptunium and americium are the spins alone, without the orbital moment, which opposes the spin and is usually as large or larger. The real moments on neptunium and americium, and their order, may be quite different, and in many such metals they vanish.", "The magnetic order is undecided, since the lowest states are too close to rank with confidence. One of them has a net moment of 13.0 μB per formula unit, and the values are for another. Spins are parallel out to 3.27 Å, and opposed in all of the Np–Np pairs at 3.57 Å and in 2/3 of the Am–Am pairs at 3.57 Å. The spins form (001) layers 1.8 Å apart, two up and two down. The pairs that N bridges at over 140° are Am–N–Am at 4.84 Å (149°), all opposed; and Am–N–Am at 5.40 Å (170°), all parallel.", "This is the lowest state found from 15 collinear starts. The list's distances and energies, per Np or Am atom, are from rougher runs with fewer k-points, on the structure relaxed from parallel spins. With the two compared states relaxed and with the full k-points, this state lies 0.2 meV per Np or Am atom below parallel spins. The list leaves out further states, from +12.1 up.", "DFT can miss strong correlation in the 5f bands of neptunium and americium, so the real states at the Fermi level may be quite different.", "Spin–orbit coupling takes the ground state's density of states at the Fermi level from 0.26 to 1.16 per eV per atom. So large a change may come from a sharp peak, and is then unreliable."]}}